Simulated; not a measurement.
{"formula": "Ba2BiTaO6", "space_group": "C2/m", "property": "effective masses", "method": {"name": "r²SCAN without spin–orbit coupling or phonons, as the bare bands' conductivity masses, averaged over each edge's carriers at 300 K", "program": "The DFT code and BoltzTraP2 26.3.1", "known_error": "Without spin–orbit coupling, masses in compounds of Tl, Pb, Bi, Po or At can be far off, and in our tests on two lead chalcogenides were about four times the measured ones or more."}, "notes": ["A carrier's mass is the harmonic mean over directions.", "The distance to the next band is the least at one k-point, among the states within 0.1 eV of the edge.", "Spin–orbit coupling on its heavy atoms can change the masses markedly.", "Coordinates of k are in the reciprocal axes of the conventional cell.", "The remaining notes are on the crystal's structure and ground state.", "With spin–orbit coupling a gap in r²SCAN is usually too narrow, so it needn't be nearer the real one than the gap without."], "values": {"electron_mass_mₑ": 0.56, "electron_masses_by_direction_mₑ": {"at 4° from the normal to the ab plane": 0.42, "along b": 0.48, "at 4° from a": 1.1}, "electron_density_of_states_mass_mₑ": 0.6, "effective_density_of_conduction_states_at_300_K_per_cm3": 1.2e+19, "conduction_bottom_at": "zone-boundary point k = (1, 0, −0.5)", "distance_to_the_next_conduction_band_eV": 0.28, "hole_mass_mₑ": 0.45, "hole_masses_by_direction_mₑ": {"at 7° from c": 0.41, "at 7° from the normal to the bc plane": 0.45, "along b": 0.49}, "hole_density_of_states_mass_mₑ": 0.84, "effective_density_of_valence_states_at_300_K_per_cm3": 1.9e+19, "valence_top_at": "zone-boundary point k = (0.5, 0.5, 0)", "distance_to_the_next_valence_band_eV": 1.44}, "structure": {"cell": {"a": 10.462, "b": 6.046, "c": 6.109, "beta": 125.29}, "sites": [["Ba", "4i", 0.2489, 0, 0.7442], ["Bi", "2a", 0, 0, 0], ["Ta", "2d", 0, 0.5, 0.5], ["O", "4i", 0.2712, 0, 0.2072], ["O", "8j", 0.0347, 0.2678, 0.3073]], "relaxed_in": "r²SCAN", "starting_structure": "a calculated one from the Materials Project"}, "ground_state": {"method": "r²SCAN", "program": "dft", "energy_above_hull_meV_per_atom": 10, "magnetic_order": "none"}, "notes_on_the_results": {"notes": ["The remaining notes are on the crystal's structure and ground state.", "Without spin–orbit coupling, a wide gap in r²SCAN of an oxide of Bi is typically within about 10% of the measured edge of absorption."]}, "run_times": {"this_property": ["r²SCAN single point with band energies, 3 runs (10 atoms, 4×4×4 k-mesh): from 8 s (bands at 100 k-points) to 53 s (bands at 263 k-points) on 4 vCPUs, summing to 86 s.", "r²SCAN single point with band energies, 2 runs (10 atoms, 4×4×4 k-mesh, bands at 320 k-points): 8 to 13 s each on 16 vCPUs (AMD EPYC).", "BoltzTraP2, band interpolation and Boltzmann transport (10 atoms, 3 bands, 603 irreducible k-points): 6 s on 4 vCPUs (AMD EPYC).", "Together these used 12 vCPU-minutes."]}}